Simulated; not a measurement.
{"material": "Pnma Co₂Si(101) on P6₃/mmc YSF(0001)", "family": "metals on semiconductors and insulators", "design": {"substrate": "YSF", "film": "Co2Si", "fit": 1}, "method": "One abrupt interface between two stoichiometric slabs in vacuum, at 0 K, with the film strained to the substrate. Indices are on the axes of each space group's standard setting. Each crystal was relaxed beforehand in r²SCAN+rVV10 in VASP. The learned potential PET-MAD ranked its faces and endings, and with D3 chose the arrangement, and but for magnetic metals and some other magnets set the film's thinning and inner displacements and each slab's far face, which DFT holds as they are. r²SCAN+rVV10 in our DFT code (PAW, 480 eV, dipole correction) relaxed up to 6 Å on each side of the interface, and the same atoms of each slab alone, for up to three pairs of endings. The values are those of the pair with the highest work of separation less the cost of its two cuts, which is the potential's less what the bare slabs gain in DFT. Band edges are those of the unstrained bulk crystals in HSE06, plus any spin–orbit shift from r²SCAN in VASP, lined up by the atoms' potentials in each slab's middle, and followed to the interface along any field there.", "check_against_measurements": {"summary": "The barriers were compared with published measurements on 249 pairs, whatever face was measured and with a pair's two barriers related by its measured gap, and were 0.45 eV off for electrons and 0.53 for holes (root mean square), with the largest misses on wide gaps. Their differences between two substrates under one metal beat predicting none, though for electrons only narrowly without the gaps of over 5 eV, but those between two metals on one substrate didn't: they were 0.44 eV off against 0.38, though 70% of those measured at 0.2 eV or more had the right sign. The works were compared with those of 62 pairs, mostly from liquid drops on ceramics or glass and then raised by 28% (the median by which the solid metals' calculated surface energies exceed their liquids' measured surface tensions), and were 0.76 J/m² too high on average, most of all on nitrides, SiC and diamond, and their differences were worse than predicting none (1.04 against 0.54 J/m²). The dipole is unchecked. Where two metals' barriers were calculated to differ by 0.65 eV or more, the measured difference was typically a third of that, so a ranking of metals is the calculation's, and may not hold in real contacts. The 25 electron barriers that were calculated at 0.6 eV or less, with 1.5 eV or more for holes, were 0.5 eV too low on average. About a fifth of the library was added after this comparison: most of its magnets, ordered alloys and semimetals, every crystal of over 24 atoms, and those with Pr, Nd or a noble gas. Eleven electron barriers with those metals, seven of them Cr's, were then 0.77 eV off, or 0.43 without Cr on BN, which was 2.2 eV too low. Three more were stopped unfinished.", "properties": {"electron barrier": {"bar": "missed, with an error in a change of substrate of 0.63 eV, against a bar of 0.40 and 1.31 for predicting no change", "least_change_taken_as_resolved": "0.65 eV"}, "hole barrier": {"bar": "missed, with an error in a change of substrate of 0.80 eV, against a bar of 0.40 and 1.71 for predicting no change", "least_change_taken_as_resolved": "0.8 eV"}}, "failed": {"a barrier's change between two metals on one substrate": "an error of 0.44 eV, against a bar of 0.40 and 0.38 for predicting no change", "work of separation": "an error in a change of 1.04 J/m², against a bar of 0.45 and 0.54 for predicting no change"}}, "known_limit": "Against measurements of liquid metals on crystals with a gap, this method's works of separation did worse than predicting no change. They are those of ideal, clean faces, and can be many times the measured ones, above all on diamond, SiC and nitrides.", "warnings": ["Co₂Si is taken to have no magnetic order, and so has no spin here, whether or not r²SCAN would give it a moment.", "Nothing tests how far the two crystals would react in time, or whether this interface could be grown. Other faces, endings or oxygen contents can give very different values."], "caution": "Some of these results are doubtful; see the notes after them.", "substrate": {"formula": "YSF", "space_group": "P6_3/mmc", "lattice_lengths_A": [4.027, 4.027, 16.708], "face": "(0001)", "cells_in_the_ending": 2, "outer_planes_before_relaxing": "YF₂, S₂ at 2.7 Å", "on_the_relaxed_bare_face": "each element's outermost atom lies at a depth of 0.0 Å for F, 1.1 Å for Y and 3.5 Å for S", "hse06_gap_eV": 3.53, "r2scan_rvv10_gap_without_spin_orbit_coupling_eV": 2.94, "spin_orbit_coupling_included": true, "bare_ionisation_energy_eV": 7.17, "bare_electron_affinity_eV": 3.64}, "film": {"formula": "Co2Si", "space_group": "Pnma", "lattice_lengths_A": [4.798, 3.659, 6.982], "face": "(101)", "cells_in_the_ending": 1, "outer_planes_before_relaxing": "Si, Co at 0.3 Å, Co₂Si at 0.7 Å, Co at 1.2 Å", "on_the_relaxed_bare_face": "each element's outermost atom lies at a depth of 0.0 Å for Si and 0.3 Å for Co", "note": "The lattice lengths are the unstrained crystal's, and the bare levels the strained film's.", "bare_work_function_eV": 5.03}, "fit": "2 cells of Co₂Si(101) on 4 of YSF(0001), with [010] along [10-10], in 56.2 Å² and 144 atoms; the film is strained by −4.7% and −4.9% in the plane and +4.9% along its normal", "values": {"electron_barrier_eV": 1.89, "hole_barrier_eV": 1.64, "work_of_separation_J_per_m2": 0.68, "shortest_distance_across_A": 1.72, "interface_dipole_eV": -0.5}, "standard_errors": {}, "definitions": {"electron_barrier_eV": "The substrate's conduction edge less the Fermi level.", "hole_barrier_eV": "The Fermi level less the substrate's valence edge.", "work_of_separation_J_per_m2": "The energy to part the interface into two relaxed slabs, with the film still strained.", "shortest_distance_across_A": "The shortest distance between an atom of the substrate and one of the film.", "interface_dipole_eV": "How far joining raises the film's levels against the substrate's, from where a common vacuum level puts them."}, "search": ["the learned potential PET-MAD, with D3's dispersion, relaxed 30 placings of 3 pairs of endings, and has a work of separation of 0.78 J/m² for this one", "YSF(0001) is made neutral by a partly filled outer plane, and ends, before relaxing and in 2 cells of its face, in YF₂, S₂ at 2.7 Å", "Co₂Si ends, before relaxing and in one cell of its face, in Si, Co at 0.3 Å, Co₂Si at 0.7 Å, Co at 1.2 Å"], "other_endings": ["in the same DFT with Co₂Si ending in Co, Co₂Si at 0.5 Å, Co at 0.9 Å, Si at 1.2 Å, which ranks 0.05 J/m² behind: electron barrier 1.39 eV, hole barrier 2.14 eV, dipole −0.05 eV and work of separation 0.81 J/m², with a bare work function of 4.98 eV for Co₂Si and Si–F nearest across (its joined cell's furthest atom, of Y, moved 2.49 Å; less sure, for a rearranged joined cell and a rearranged bare slab)", "in the same DFT with Co₂Si ending in Co₂Si, Co at 0.5 Å, Si at 0.8 Å, Si at 1.6 Å, which ranks 0.06 J/m² behind: electron barrier 1.09 eV, hole barrier 2.45 eV, dipole +0.00 eV and work of separation 0.89 J/m², with a bare work function of 4.73 eV for Co₂Si and Si–F nearest across (its joined cell's furthest atom, of Y, moved 2.36 Å; less sure, for a rearranged joined cell, a rearranged bare slab and the start of a reaction or of mixing)"], "bonding": "shortest distance across 1.72 Å (Si–F, the film's atom first); contacts within 1.17 times their covalent radii and 0.7 Å of both atoms' shortest: Si–F 3.6 per nm² at 1.72–1.73 Å, Co–F 3.6 per nm² at 2.10–2.12 Å, Co–Y 8.9 per nm² at 2.95–3.57 Å, Si–Y 1.8 per nm² at 3.03 Å", "structure": {"cell_A": [[-6.04, 3.487, 0.0], [-4.027, -6.974, 0.0], [0.0, 0.0, 51.2]], "symbols": "F Y F S S Y Y S S Y F F Y F F S S Y Y S S Y F F Y F F S S Y Y S S Y F F F Y F S S Y Y S S Y F F Y F F S S Y Y S S Y F F Y F F S S Y Y S S Y F F Si Co Co Co Si Co Co Si Co Co Co Si Si Co Co Co Si Co Co Si Co Co Co Si Si Co Co Co Si Co Co Si Co Co Co Si Si Co Co Co Si Co Co Si Co Co Co Si Si Co Co Co Si Co Co Si Co Co Co Si Si Co Co Co Si Co Co Si Co Co Co Si", "substrate_atoms": 72, "positions_from_the_learned_potential_A": [[-2.26, -3.34, 6.61], [-6.28, 1.29, 6.91], [-8.26, -4.51, 6.53], [-4.0, -2.34, 9.48], [-6.05, 1.17, 9.42], [-2.07, -3.46, 10.93], [-3.97, -0.04, 10.85], [-2.01, -1.16, 12.34], [-4.03, 2.32, 12.34], [-2.01, -1.16, 15.07], [-8.05, -0.0, 15.07], [-4.03, -2.32, 15.07], [-4.03, 2.32, 15.07], [-4.03, -0.0, 15.07], [-6.04, 1.16, 15.07], [-2.01, -1.16, 17.81], [-4.03, 2.32, 17.81], [-8.05, -0.0, 19.25], [-4.03, -0.0, 19.25], [-4.03, -2.32, 20.69], [-6.04, 1.16, 20.69], [-4.03, -2.32, 23.43], [-8.05, -0.0, 23.43], [-2.01, -1.16, 23.43], [-6.04, 1.16, 23.43], [-4.03, -0.0, 23.43], [-4.03, 2.32, 23.43], [-4.0, -2.33, 26.14], [-6.0, 1.16, 26.2], [-2.03, -3.44, 27.64], [-3.95, -0.01, 27.62], [-2.01, -1.17, 29.03], [-7.9, -4.67, 29.14], [-6.0, -4.56, 31.13], [-3.87, -0.23, 31.44], [-6.53, 1.36, 31.47], [-4.27, -6.83, 6.61], [-8.29, -2.2, 6.91], [-6.25, -1.02, 6.53], [-1.99, 1.14, 9.48], [-8.06, -2.32, 9.42], [-0.05, 0.03, 10.93], [-5.98, -3.52, 10.85], [-4.03, -4.65, 12.34], [-6.04, -1.16, 12.34], [-4.03, -4.65, 15.07], [0.0, 0.0, 15.07], [-6.04, -5.81, 15.07], [-6.04, -1.16, 15.07], [-6.04, -3.49, 15.07], [-8.05, -2.32, 15.07], [-4.03, -4.65, 17.81], [-6.04, -1.16, 17.81], [0.0, 0.0, 19.25], [-6.04, -3.49, 19.25], [-6.04, -5.81, 20.69], [-8.05, -2.32, 20.69], [-6.04, -5.81, 23.43], [0.0, 0.0, 23.43], [-4.03, -4.65, 23.43], [-8.05, -2.32, 23.43], [-6.04, -3.49, 23.43], [-6.04, -1.16, 23.43], [-1.94, 1.1, 26.15], [-8.12, -2.32, 26.18], [-6.03, 3.44, 27.74], [-6.05, -3.52, 27.43], [-4.12, -4.63, 29.17], [-6.04, -1.23, 28.95], [-6.06, -0.88, 31.56], [-4.79, -2.78, 31.81], [-7.27, -2.73, 31.62], [-6.47, -1.61, 44.67], [-8.76, -2.1, 44.36], [-5.37, 0.28, 43.92], [-6.06, 2.58, 43.98], [-7.92, -4.14, 44.02], [-7.69, -0.24, 43.4], [-6.99, -2.52, 42.61], [-6.73, 1.41, 42.19], [-4.57, 1.67, 42.09], [-9.28, -3.0, 42.16], [-5.85, -0.55, 41.7], [-8.19, -1.1, 41.33], [-7.72, -3.79, 40.64], [-6.02, 2.65, 40.29], [-6.64, -1.91, 39.87], [-7.29, 0.44, 39.9], [-5.14, 0.68, 39.77], [-8.94, -2.41, 39.34], [-4.19, 2.32, 38.55], [-7.99, -0.78, 38.1], [-5.84, -0.53, 37.99], [-6.51, 1.81, 38.0], [-7.12, -2.72, 37.58], [-9.44, -3.29, 37.26], [-4.98, 1.0, 36.54], [-7.26, 0.4, 36.16], [-7.88, -4.06, 35.76], [-8.58, -1.79, 35.77], [-6.45, -1.57, 35.42], [-6.17, 2.39, 35.28], [-5.47, 0.14, 34.39], [-9.34, -3.02, 33.84], [-7.21, -2.75, 33.65], [-7.83, -0.36, 33.93], [-4.33, 1.98, 33.62], [-6.71, 1.58, 33.17], [-3.45, -3.36, 44.67], [-5.74, -3.84, 44.36], [-2.35, -1.46, 43.92], [-3.04, 0.83, 43.98], [-4.9, -5.89, 44.02], [-4.67, -1.98, 43.4], [-3.97, -4.26, 42.61], [-3.71, -0.33, 42.19], [-1.55, -0.07, 42.09], [-6.26, -4.74, 42.16], [-2.83, -2.29, 41.7], [-5.17, -2.85, 41.33], [-4.7, -5.53, 40.64], [-3.0, 0.9, 40.29], [-3.62, -3.65, 39.87], [-4.27, -1.3, 39.9], [-2.12, -1.06, 39.77], [-5.92, -4.15, 39.34], [-1.18, 0.58, 38.54], [-4.98, -2.52, 38.1], [-2.83, -2.29, 37.96], [-3.49, 0.06, 37.98], [-4.08, -4.49, 37.61], [-6.43, -5.02, 37.26], [-1.95, -0.79, 36.53], [-4.34, -1.31, 36.13], [-4.88, -5.83, 35.8], [-5.52, -3.49, 35.85], [-3.37, -3.24, 35.69], [-3.17, 0.63, 35.34], [-2.45, -1.6, 34.44], [-6.24, -4.66, 34.09], [-4.06, -4.48, 33.95], [-4.73, -2.18, 33.84], [-1.43, 0.34, 33.58], [-3.61, -0.21, 33.17]], "relaxed_positions_A": [[-2.26, -3.34, 6.61], [-6.28, 1.29, 6.91], [-8.26, -4.51, 6.53], [-4.0, -2.34, 9.48], [-6.05, 1.17, 9.42], [-2.07, -3.46, 10.93], [-3.97, -0.04, 10.85], [-2.01, -1.16, 12.34], [-4.03, 2.32, 12.34], [-2.01, -1.16, 15.07], [-8.05, 0.0, 15.07], [-4.03, -2.32, 15.07], [-4.03, 2.32, 15.07], [-4.03, 0.0, 15.07], [-6.04, 1.16, 15.07], [-2.01, -1.16, 17.81], [-4.03, 2.32, 17.81], [-8.05, 0.0, 19.25], [-4.03, 0.0, 19.25], [-4.03, -2.32, 20.69], [-6.04, 1.16, 20.69], [-4.03, -2.32, 23.43], [-8.05, 0.0, 23.43], [-2.01, -1.16, 23.43], [-6.04, 1.16, 23.43], [-4.03, 0.0, 23.43], [-4.03, 2.32, 23.43], [-4.04, -2.31, 26.14], [-6.04, 1.18, 26.19], [-2.06, -3.41, 27.63], [-3.99, -0.0, 27.61], [-2.05, -1.14, 29.04], [-7.95, -4.66, 29.12], [-6.07, -4.56, 31.09], [-3.98, -0.36, 31.45], [-6.63, 1.31, 31.47], [-4.27, -6.83, 6.61], [-8.29, -2.2, 6.91], [-6.25, -1.02, 6.53], [-1.99, 1.14, 9.48], [-8.06, -2.32, 9.42], [-0.05, 0.03, 10.93], [-5.98, -3.52, 10.85], [-4.03, -4.65, 12.34], [-6.04, -1.16, 12.34], [-4.03, -4.65, 15.07], [0.0, 0.0, 15.07], [-6.04, -5.81, 15.07], [-6.04, -1.16, 15.07], [-6.04, -3.49, 15.07], [-8.05, -2.32, 15.07], [-4.03, -4.65, 17.81], [-6.04, -1.16, 17.81], [0.0, 0.0, 19.25], [-6.04, -3.49, 19.25], [-6.04, -5.81, 20.69], [-8.05, -2.32, 20.69], [-6.04, -5.81, 23.43], [0.0, 0.0, 23.43], [-4.03, -4.65, 23.43], [-8.05, -2.32, 23.43], [-6.04, -3.49, 23.43], [-6.04, -1.16, 23.43], [-1.98, 1.12, 26.14], [-8.16, -2.29, 26.18], [-6.08, 3.46, 27.73], [-6.09, -3.49, 27.42], [-4.17, -4.61, 29.15], [-6.08, -1.2, 28.94], [-6.17, -0.92, 31.56], [-4.86, -2.79, 31.81], [-7.34, -2.74, 31.5], [-6.44, -1.65, 44.74], [-8.73, -2.13, 44.43], [-5.34, 0.25, 44.0], [-6.03, 2.54, 44.05], [-7.9, -4.18, 44.1], [-7.66, -0.28, 43.47], [-6.96, -2.55, 42.68], [-6.71, 1.37, 42.27], [-4.54, 1.64, 42.17], [-9.25, -3.03, 42.23], [-5.83, -0.59, 41.78], [-8.16, -1.14, 41.4], [-7.7, -3.83, 40.71], [-6.0, 2.61, 40.37], [-6.61, -1.94, 39.95], [-7.27, 0.41, 39.98], [-5.12, 0.65, 39.84], [-8.91, -2.45, 39.41], [-4.16, 2.31, 38.63], [-7.95, -0.79, 38.15], [-5.8, -0.54, 38.04], [-6.47, 1.8, 38.08], [-7.1, -2.76, 37.66], [-9.41, -3.31, 37.26], [-4.93, 1.02, 36.59], [-7.2, 0.42, 36.21], [-7.79, -4.02, 35.74], [-8.53, -1.74, 35.86], [-6.42, -1.62, 35.37], [-6.1, 2.4, 35.32], [-5.43, 0.15, 34.43], [-9.53, -3.27, 33.49], [-7.48, -2.61, 33.61], [-7.74, -0.27, 33.98], [-4.2, 1.92, 33.66], [-6.68, 1.63, 33.15], [-3.42, -3.39, 44.74], [-5.71, -3.88, 44.43], [-2.32, -1.5, 44.0], [-3.01, 0.8, 44.05], [-4.88, -5.92, 44.1], [-4.64, -2.02, 43.47], [-3.94, -4.3, 42.68], [-3.69, -0.37, 42.27], [-1.52, -0.11, 42.17], [-6.23, -4.78, 42.23], [-2.81, -2.33, 41.78], [-5.14, -2.88, 41.4], [-4.68, -5.57, 40.71], [-2.98, 0.87, 40.37], [-3.59, -3.69, 39.95], [-4.25, -1.34, 39.98], [-2.1, -1.1, 39.84], [-5.89, -4.19, 39.41], [-1.14, 0.56, 38.62], [-4.95, -2.54, 38.19], [-2.8, -2.3, 38.0], [-3.45, 0.05, 38.04], [-4.04, -4.53, 37.68], [-6.4, -5.05, 37.3], [-1.89, -0.78, 36.58], [-4.29, -1.29, 36.17], [-4.84, -5.8, 35.76], [-5.43, -3.46, 36.03], [-3.32, -3.23, 35.58], [-3.11, 0.66, 35.41], [-2.41, -1.53, 34.47], [-6.11, -4.38, 34.12], [-3.84, -4.64, 33.88], [-4.78, -2.29, 33.85], [-1.61, 0.51, 33.51], [-3.67, -0.29, 33.15]], "largest_force_eV_per_A": 0.052}, "notes_on_the_results": {"warnings": ["YSF's bare levels, and so the dipole, are those of its partly filled plane, and may be far from a real surface's. So may the line-up, where the crystals hardly bond.", "The joined cell has rearranged, moving an atom of Y in YSF by 2.1 Å, and another search could end elsewhere.", "The crystals have begun to react or mix, and the values include that. These atoms have lost at least half of their shortest bonds to their own crystal, and are bonded to the other: 1 Y of YSF (from F to Si) and 1 F of YSF (from Y to Si).", "Alone, the slab of YSF has rearranged, moving an atom of F by 2.8 Å. Its bare levels are that slab's, and the work is measured against it.", "Co₂Si relaxed to a volume 6% under that of the measured structure from which it started."]}, "run_times": ["structure search with the learned potential PET-MAD and D3 (144 atoms): 422 s on 16 vCPUs (AMD EPYC).", "r²SCAN+rVV10 potentials and edges of a bulk crystal in our DFT code (12 atoms): 7 s on 16 vCPUs (AMD EPYC).", "HSE06 band edges of a bulk crystal in our DFT code (12 atoms): 9 s on 16 vCPUs (AMD EPYC).", "r²SCAN+rVV10 relaxation of a slab in our DFT code, 7 runs (72 to 144 atoms): 35 to 401 s each on 16 vCPUs (AMD EPYC, Intel Xeon).", "r²SCAN+rVV10 single point of a slab in our DFT code, 7 runs (72 to 144 atoms): 88 to 481 s each on 16 vCPUs (AMD EPYC, Intel Xeon)."]}